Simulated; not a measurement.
{"material": "TiGe2", "space_group": "Fddd (70)", "method": "Plane-wave PAW DFT in our DFT code, on a perfect, fully ordered crystal, which may really be disordered, or stable only at another pressure or temperature. The main method, r²SCAN, relaxed it at 0 K within its space group, and searched its primitive cell for a lower electronic or magnetic state. Its Fermi surface is in r²SCAN, PBEsol, LAK (the meta-GGA of Lebeda, Aschebrock and Kümmel), HSE06 and r²SCAN with spin–orbit coupling, all from that structure and any moments, with no further search. Spin–orbit coupling is left out unless it's named. The interpolated bands were cut into sheets at a row of energies, for a thermal mean at 295 K, and Chambers's formula was summed over the electrons' semiclassical orbits on them, without magnetic breakdown. Except in any section on phonons, the scattering isn't calculated. Every state is assumed to have either the same mean free path λ or the same relaxation time, whose size then cancels from the weak-field Hall coefficient.", "definitions": "The Hall tensor R is that of E = (R B) × J, and is negative for electrons. Its mean is a third of its trace. The Hall density is 1/|eR|, from that mean, and counts the carriers only for a single round pocket. ρλ is the resistivity times an equal path, and its mean is that of the mean conductivity. The Hall mobility is the size of the mean R over the mean resistivity, so in an anisotropic metal it mixes directions. It's left out where the anisotropy is extreme, or puts it above the mobility for every choice of axes. The ballistic conductance is per area of the named plane. x lies along a, y in the plane of a and b, and z at right angles to both.", "tests": "Our tests, as shares of a Hall tensor's largest component (or of 0.5e-10 m³/C, if that is more), for assumed scattering: in the main method, finer meshes and sheets moved about 4,000 metals' tensors at 0 K by a median 0.3%, about one in 100 by over 10%, and the worst by 56%. Our own sum over the triangles stands in for the orbits where the usual sheets failed, where ρλ differs over tenfold between directions, or where the tensors at 0 and 295 K lie very far apart. In PBEsol, VASP with BoltzTraP2 repeated 131 cells of up to 8 atoms within a median 2.5% for equal paths and 5% for equal times, though a tenth were over about 20% off, and the worst 73%. The finer settings moved the mean transverse magnetoresistance at 100 T nm by a median 0.3% of itself and up to 20%, where it's over 0.001%. HSE06's k-mesh is twice as coarse as the others', and neither it nor the phonons' meshes were tested.", "lab_check": "Our Hall coefficients missed their lab check, which was fixed beforehand for equal paths. In 15 nonmagnetic compounds at room temperature, two of them silicides and none an aluminide, the main method's differed from the measured ones by a median 59%, with one sign wrong, and 5 of 14 elements' signs were wrong too. For equal times the compounds' differed by 57%, with no sign wrong. With the phonons' own scattering they differed by 39%, with no sign wrong, in the 14 that gave a value. Most of the measurements are of films or were read off figures, and three doubtful ones were left out. Other studies of three of our worst misses, which we looked for only afterwards, differ from those used by up to tenfold and lie nearer to ours, so these figures may overstate our errors up to twofold.", "series": ["The Ge–Ti system: Hall coefficients"], "doubts": ["Some of these results are doubtful; see the notes after them."], "with_the_phonons'_scattering": {"method": "The linearised Boltzmann equation was solved at 295 K, at each functional's own 0 K lattice and without spin–orbit coupling, with harmonic phonons and their couplings from density-functional perturbation theory. It leaves out thermal expansion, anharmonicity, defects and all other scattering. The mean free path is ρλ over the resistivity, averaged over three axes.", "by_method": {"r²SCAN": {"Hall_coefficient_1e-10_m3_C": {"field along a": -0.399, "field along b": -1.13, "field along c": -0.997, "mean": -0.84}, "resistivity_uohm_cm": {"along a": 12.7, "along b": 15.3, "along c": 13.4, "mean": 13.7}, "mean_free_path_nm": 10.4, "Hall_mobility_cm2_V_s": 6.1, "cell_lengths_A": [5.034, 8.621, 8.747]}}, "the_resistivity's_lab_check": "This method missed its lab check. At room temperature the main method differed from the measured phonon-limited resistivities of 10 compounds by a factor of 1.6 on average (7 too low). Studies of one compound can differ by 70%. It differed from 16 less certain values, most of which include defects' resistance, by a factor of 1.9 on average (15 too low)."}, "Hall_coefficient_at_295_K_for_assumed_scattering_1e-10_m3_C": {"r²SCAN": {"equal_mean_free_paths": {"field along a": 2.26, "field along b": 1.76, "field along c": 0.968, "mean": 1.66}, "equal_relaxation_times": {"field along a": -0.838, "field along b": -1.27, "field along c": -1.23, "mean": -1.11}}, "PBEsol": {"equal_mean_free_paths": {"field along a": 2.37, "field along b": 1.8, "field along c": 1.23, "mean": 1.8}, "equal_relaxation_times": {"field along a": -0.843, "field along b": -1.36, "field along c": -1.23, "mean": -1.14}}, "LAK": {"equal_mean_free_paths": {"field along a": 2.27, "field along b": 1.72, "field along c": 1.23, "mean": 1.74}, "equal_relaxation_times": {"field along a": -0.771, "field along b": -1.28, "field along c": -1.13, "mean": -1.06}}, "HSE06": {"equal_mean_free_paths": {"field along a": 2.16, "field along b": 1.74, "field along c": 0.344, "mean": 1.41}, "equal_relaxation_times": {"field along a": -0.769, "field along b": -1.11, "field along c": -1.36, "mean": -1.08}}, "r²SCAN with spin–orbit coupling": {"equal_mean_free_paths": {"field along a": 2.25, "field along b": 1.77, "field along c": 0.959, "mean": 1.66}, "equal_relaxation_times": {"field along a": -0.848, "field along b": -1.27, "field along c": -1.26, "mean": -1.13}}}, "its_mean_for_equal_paths": {"sign": "All 5 methods with a value have it positive, though they share that assumption.", "range_across_methods_1e-10_m3_C": 0.39, "as_percent_of_their_mean_size": 24.0, "equal_times_give_the_opposite_sign_in": ["r²SCAN", "PBEsol", "LAK", "HSE06", "r²SCAN with spin–orbit coupling"]}, "by_band_in_r²SCAN_for_equal_paths": {"about": "The bands near the Fermi level, upwards in energy, but for those with next to no part. Two that a screw axis sticks together on a face of the zone count as one.", "bands": [{"percent_of_the_conductivity": 0.1, "part_of_the_mean_Hall_coefficient_1e-10_m3_C": 0.025}, {"percent_of_the_conductivity": 16.2, "part_of_the_mean_Hall_coefficient_1e-10_m3_C": 1.56}, {"percent_of_the_conductivity": 46.6, "part_of_the_mean_Hall_coefficient_1e-10_m3_C": 1.66}, {"percent_of_the_conductivity": 37.2, "part_of_the_mean_Hall_coefficient_1e-10_m3_C": -1.58}]}, "magnetoresistance": {"about": "The rise of the resistivity in a field, in % and to no finer than 0.001, for equal paths. It depends only on the field times the path. A mean is over fields and currents along x, y and z. These values have no lab check.", "transverse_mean": {"r²SCAN": {"100 T nm": 0.73, "1000 T nm": 27.0}, "PBEsol": {"100 T nm": 0.76, "1000 T nm": 27.0}, "LAK": {"100 T nm": 0.72, "1000 T nm": 27.0}, "HSE06": {"100 T nm": 0.69, "1000 T nm": 26.0}, "r²SCAN with spin–orbit coupling": {"100 T nm": 0.71, "1000 T nm": 27.0}}, "longitudinal_mean": {"r²SCAN": {"100 T nm": 0.33, "1000 T nm": 11.0}, "PBEsol": {"100 T nm": 0.34, "1000 T nm": 11.0}, "LAK": {"100 T nm": 0.33, "1000 T nm": 11.0}, "HSE06": {"100 T nm": 0.3, "1000 T nm": 10.0}, "r²SCAN with spin–orbit coupling": {"100 T nm": 0.32, "1000 T nm": 11.0}}, "in_r²SCAN_at_100_T_nm": {"field along x": {"current along x": 0.24, "current along y": 0.94, "current along z": 0.7}, "field along y": {"current along x": 0.55, "current along y": 0.37, "current along z": 0.6}, "field along z": {"current along x": 0.49, "current along y": 1.1, "current along z": 0.39}}}, "Fermi_surface": {"r²SCAN": {"rho_lambda_1e-16_ohm_m2": {"along a": 12.8, "along b": 14.8, "along c": 15.4, "mean": 14.2}, "mean_speed_1e5_m_s": 7.33, "ballistic_conductance_1e15_S_m2": {"(001)": 0.474, "(100)": 0.575, "(010)": 0.497, "(110)": 0.554, "(101)": 0.544, "(011)": 0.527, "(111)": 0.54}}, "PBEsol": {"rho_lambda_1e-16_ohm_m2": {"along a": 12.7, "along b": 14.6, "along c": 15.4, "mean": 14.1}, "mean_speed_1e5_m_s": 6.72, "ballistic_conductance_1e15_S_m2": {"(001)": 0.475, "(100)": 0.579, "(010)": 0.504, "(110)": 0.559, "(101)": 0.548, "(011)": 0.531, "(111)": 0.544}}, "LAK": {"rho_lambda_1e-16_ohm_m2": {"along a": 12.6, "along b": 14.6, "along c": 15.4, "mean": 14.1}, "mean_speed_1e5_m_s": 7.54, "ballistic_conductance_1e15_S_m2": {"(001)": 0.474, "(100)": 0.58, "(010)": 0.503, "(110)": 0.56, "(101)": 0.55, "(011)": 0.531, "(111)": 0.546}}, "HSE06": {"rho_lambda_1e-16_ohm_m2": {"along a": 13.4, "along b": 15.3, "along c": 15.4, "mean": 14.6}, "mean_speed_1e5_m_s": 8.84, "ballistic_conductance_1e15_S_m2": {"(001)": 0.469, "(100)": 0.553, "(010)": 0.479, "(110)": 0.534, "(101)": 0.526, "(011)": 0.516, "(111)": 0.523}}, "r²SCAN with spin–orbit coupling": {"rho_lambda_1e-16_ohm_m2": {"along a": 12.8, "along b": 14.8, "along c": 15.4, "mean": 14.2}, "mean_speed_1e5_m_s": 7.31, "ballistic_conductance_1e15_S_m2": {"(001)": 0.473, "(100)": 0.574, "(010)": 0.495, "(110)": 0.553, "(101)": 0.543, "(011)": 0.525, "(111)": 0.539}}}, "at_0_K": {"Hall_coefficient_1e-10_m3_C": {"r²SCAN": {"equal_mean_free_paths": {"field along a": 2.27, "field along b": 1.75, "field along c": 0.864, "mean": 1.63}, "equal_relaxation_times": {"field along a": -0.831, "field along b": -1.28, "field along c": -1.24, "mean": -1.12}}}, "largest_change_of_a_component_with_finer_meshes_and_sheets_in_r²SCAN": {"equal_mean_free_paths": {"1e-10_m3_C": 0.004, "percent_of_the_largest_component": 0.2}, "equal_relaxation_times": {"1e-10_m3_C": 0.003, "percent_of_the_largest_component": 0.3}}}, "copper_calculated_likewise": {"Hall_coefficient_at_295_K_1e-10_m3_C": {"with_the_phonons'_scattering": {"r²SCAN": -0.399, "PBEsol": -0.389, "RPBE": -0.477}, "equal_mean_free_paths": {"r²SCAN": -0.357, "PBEsol": -0.358, "LAK": -0.35, "HSE06": -0.375}, "equal_relaxation_times": {"r²SCAN": -0.452, "PBEsol": -0.453, "LAK": -0.444, "HSE06": -0.472}}, "transverse_magnetoresistance_at_100_T_nm_percent": {"r²SCAN": 0.027, "PBEsol": 0.027, "LAK": 0.027, "HSE06": 0.028}}, "structure_in_r²SCAN": {"conventional_cell": {"lengths_A": [5.0338, 8.6211, 8.747], "angles_deg": [90.0, 90.0, 90.0]}, "primitive_vectors_A": [[0.0, 4.3106, 4.3735], [2.5169, 0.0, 4.3735], [2.5169, 4.3106, 0.0]], "fractional_sites": [["Ti", 0.75, 0.75, 0.75], ["Ti", 0.5, 0.5, 0.5], ["Ge", 0.0818, 0.4182, 0.0818], ["Ge", 0.4182, 0.0818, 0.4182], ["Ge", 0.1682, 0.8318, 0.1682], ["Ge", 0.8318, 0.1682, 0.8318]]}, "notes_on_the_results": {"doubts": ["In HSE06 the program warned of a possible lower state, with a gap or unpaired spins, though true metals can get that warning too. None was searched for.", "The mean Hall coefficient's sign depends on the scattering: r²SCAN's for equal paths is the opposite of that for equal times and the phonons' own scattering in r²SCAN, and so may be wrong."]}, "run_times": ["r²SCAN relaxation of the crystal, with a search for lower electronic states, in our DFT code (6 atoms): 149 s on 32 vCPUs (AMD EPYC 9755).", "r²SCAN Fermi sheets at 295 K, with their orbits in a magnetic field, in our DFT code (6 atoms): 205 s on 16 vCPUs (AMD EPYC 9R45).", "r²SCAN Fermi sheets at 0 K, with their orbits in a magnetic field, in our DFT code, 2 runs (6 atoms): 18 to 47 s each on 16 vCPUs (AMD EPYC, AMD EPYC 9R45).", "PBEsol Fermi sheets at 295 K, with their orbits in a magnetic field, in our DFT code (6 atoms): 207 s on 16 vCPUs (AMD EPYC).", "LAK Fermi sheets at 295 K, with their orbits in a magnetic field, in our DFT code (6 atoms): 412 s on 16 vCPUs (Intel Xeon).", "HSE06 Fermi sheets at 295 K, with their orbits in a magnetic field, in our DFT code (6 atoms): 263 s on 16 vCPUs (Intel Xeon).", "r²SCAN with spin–orbit coupling Fermi sheets at 295 K, with their orbits in a magnetic field, in our DFT code (6 atoms): 119 s on 16 vCPUs (AMD EPYC).", "r²SCAN phonons and their Hall coefficient, in our DFT code (6 atoms): 5,361 s on 32 vCPUs (Intel Xeon)."]}